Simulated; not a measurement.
{"formula": "DyAgSn", "space_group": "P6_3mc", "property": "Mössbauer parameters", "of": {"nucleus": "119Sn"}, "method": {"name": "r²SCAN", "program": "our DFT code", "known_error": "In our tests its isomer shifts missed 27 measured ones by 0.12 mm/s on average, and its splittings were typically a quarter off, and too large for tin(II)."}, "notes": ["The parameters are for atoms at rest. Velocities are for the γ ray of 23.87 keV. The splitting has the sign of eQVzz, for the excited level's tabulated quadrupole moment Q of −132 mb (Stone, IAEA, INDC(NDS)-0833, 2021).", "The isomer shift is against CaSnO₃ or SnO₂, from the density at the nucleus by a straight line that is fitted to the measured shifts of 27 sites. How well it ranks similar crystals hasn't been tested. Any hyperfine field from the 4f moments of Dy is left out.", "Spin–orbit coupling is left out, which can move the gradients at and beside Sn. In our tests it moved some heavy elements' by next to nothing, and Bi's in Bi₂Se₃ by over half.", "The remaining notes are on the crystal's structure and ground state.", "Dy is calculated as trivalent, with its 4f electrons held in the core, so their moment and levels are left out. Its PAW file is pslibrary's, regenerated with an added f projector that was set by agreement with VASP.", "The ground state's values with spin–orbit coupling are our DFT code's without it, plus the changes that VASP finds in r²SCAN, since our DFT code can't add it with our PAW files that hold 4f electrons in the core."], "caution": "The crystal's structure or ground state is in some doubt; see the notes after the results.", "values": {"sites": {"Sn": {"isomer_shift_mm_per_s": 1.69, "quadrupole_splitting_mm_per_s": -0.5, "Vzz_1e21_V_per_m2": 5.98, "asymmetry": 0, "Vzz_axis": "along c (towards a neighbouring Ag)"}}}, "structure": {"cell": {"a": 4.695, "c": 7.413}, "sites": [["Dy", "2a", 0, 0, 0], ["Ag", "2b", "1/3", "2/3", 0.1829], ["Sn", "2b", "1/3", "2/3", 0.7798]], "relaxed_in": "r²SCAN", "starting_structure": "a calculated one from the Materials Project"}, "ground_state": {"method": "r²SCAN", "program": "our DFT code", "energy_above_hull_meV_per_atom": 0, "magnetic_order_without_4f_moments": "none"}, "notes_on_the_results": {"notes": ["By Löwdin's projections, Sn's valence shell holds 1.40 s and 3.40 p electrons, of which the p orbital along the axis of Vzz holds 1.09 electrons, and the two across it 1.16 each on average. These counts move charge from anions to cations, so they compare only between sites with like neighbours, and to about 0.03 electron. In our tests an imbalance of under 0.2 electron followed the gradient poorly. In a few test crystals an s electron was worth about +3.6 mm/s of shift, and a p electron −0.4.", "The remaining notes are on the crystal's structure and ground state.", "Learned potentials relaxed some other structures of this formula and put them higher, and DFT didn't calculate them, so one may still be lower."]}, "run_times": {"this_property": ["Our DFT code, r²SCAN single point with electric field gradients, 2 runs (6 atoms): 25 s (1,764 k-points) and 43 s (3,300 k-points) on 4 vCPUs (AMD EPYC).", "Our DFT code, r²SCAN single point (6 atoms, 847 k-points): 19 s on 4 vCPUs (AMD EPYC).", "Together these used 5.8 vCPU-minutes."]}}